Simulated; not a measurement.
{"formula": "Ba3Mg", "space_group": "Cmcm", "property": "magnetic ground state among collinear orders", "method": {"name": "r²SCAN", "program": "dft", "known_error": "On metals with no moment on V to Ni or in an f shell in our tests, it told rightly whether a magnet has a net moment or is an antiferromagnet in 4 of 7, gave moments to 7 of 18 that have no magnetic order, and made weak magnets' moments several times too large. Its competing phases and elements may have used any of our builds. Put on one zero, their energies agreed within 0.13 meV per atom in nine of ten, but about one magnetic run in fifty ended in another state."}, "notes": ["The moments are spins alone, and a site's is that within a sphere whose radius is about 0.4 of its atom's shortest bond.", "A label such as Ba1 counts that element's sites, in the structure's order."], "caution": "Some of these results are doubtful; see the notes after them.", "values": {"magnetic_order": "ferrimagnetic", "kind_of_order_is_decided_in_this_method": false, "net_moment_μB_per_formula_unit": 0.22, "magnetisation_T": 0.012, "site_moments_μB": {"Ba1": 0.17, "Mg": -0.19}, "spin_polarisation_at_fermi_level_percent": -3, "list_of_orders": [{"order": "the ground state's order (spins opposed in all of the Ba1–Mg pairs at 3.98 Å and none of the Ba1–Ba1 pairs at 7.28 Å)", "energy_meV_per_magnetic_atom": 0}, {"order": "spins opposed in all of the Ba2–Mg pairs at 4.00 Å (0.2 μB on only half of the Mg)", "energy_meV_per_magnetic_atom": 8.1}, {"order": "spins opposed in all of the Ba1–Ba1 pairs at 7.28 Å (0.4 μB on only 1/3 of the Ba and 0.1 μB on Mg)", "energy_meV_per_magnetic_atom": 9.5}]}, "structure": {"cell": {"a": 10.912, "b": 12.448, "c": 6.206}, "sites": [["Ba", "4c", 0, 0.1, 0.25], ["Ba", "8g", 0.1975, 0.3815, 0.25], ["Mg", "4c", 0, 0.7011, 0.25]], "relaxed_in": "r²SCAN", "starting_structure": "a calculated one from the Alexandria database"}, "ground_state": {"method": "r²SCAN", "program": "dft", "energy_above_hull_meV_per_atom": 56}, "notes_on_the_results": {"notes": ["A second start reached a lower form with another magnetic state, so the kind of order isn't decided.", "By their coarse meshes of k-points, the list's energies can be several meV off.", "The polarisation is averaged over about 0.1 eV, and is negative since it favours the minority spin.", "Started from a learned potential's guess instead, DFT relaxes the crystal into another form, with space group P6_3/mmc and 51.34 Å³ per atom, which is 12 meV per atom lower. That form is ferromagnetic, with moments of up to 0.20 μB within atomic spheres.", "Another structure of this formula, one from Alexandria in space group P4/mmm, lies 45 meV per atom below the crystal.", "Spins are opposed in all of the Ba1–Mg pairs at 3.97 Å and in none of the Ba1–Ba1 pairs at 3.98 Å. DFT often gives a metal weak moments that the real one lacks, so this one's may not be real.", "This is the lowest state found from 21 collinear starts. The list's distances and energies, per magnetic atom, are from rougher runs with fewer k-points, on the structure relaxed from parallel spins. Some spins of a parallel start turned over by themselves, so there is no relaxed parallel state to compare with. The list leaves out further states, from +14.6 up. The atoms that count as magnetic here are 1/3 of the Ba and all of the Mg."]}}